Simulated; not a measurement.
{"formula": "Rb2TiF6", "space_group": "P6_3mc", "property": "band gap under pressure", "method": {"name": "r²SCAN, from cells of slightly less and more volume with the shape and atoms relaxed, at 0 K", "program": "dft", "known_error": "In our tests of r²SCAN on nine mostly stiff crystals without moments, the gap's dE/d ln V was on average 1.0 eV from the measured one and its dE/dP 7 meV per GPa, though a soft crystal's error per GPa can be many times that."}, "notes": ["The remaining notes are on the crystal's structure and ground state.", "The gap of a halide in r²SCAN is typically 25 to 35% too narrow, by our tests."], "caution": "Some of these results are doubtful; see the notes after them.", "structure": {"cell": {"a": 5.999, "c": 9.617}, "sites": [["Rb", "2a", 0, 0, 0], ["Rb", "2b", "1/3", "2/3", 0.2256], ["Ti", "2b", "1/3", "2/3", 0.8399], ["F", "6c", 0.1818, 0.8182, 0.7347], ["F", "6c", 0.4787, 0.5213, 0.9556]], "relaxed_in": "r²SCAN", "starting_structure": "a calculated one from the Materials Cloud three-dimensional crystals database, as copied in the data set Massive Atomic Diversity"}, "values": {"gap_slope_with_pressure_meV_per_GPa": 9.1, "gap_slope_with_log_volume_eV": -0.22, "least_direct_gap_slope_with_log_volume_eV": -0.22, "hydrostatic_bulk_modulus_GPa": 24.6}, "ground_state": {"method": "r²SCAN", "program": "dft", "energy_above_hull_meV_per_atom": 8, "band_gap_eV": 5.59, "magnetic_order": "none"}, "notes_on_the_results": {"notes": ["With 2% less and more volume (steps of 0.02 in ln V), and the shape and atoms relaxed, the pressure changes by +0.52 and −0.46 GPa, which is a bulk modulus of 24.6 GPa. Each 1% of volume changes a by 0.30% and c by 0.40%.", "The r²SCAN gap changes by +4 meV when squeezed and by −4 meV when stretched, so dE/d ln V is −0.22 eV and dE/dP is 9.1 meV per GPa.", "The gap stays direct, so the least direct gap has nearly the same slope.", "A slope of under 1 eV in the volume is within the method's error, so even its sign is unsure.", "The remaining notes are on the crystal's structure and ground state.", "The crystal lies 8 meV per atom above another structure of this formula, one built by analogy with a form of Rb₂HfF₆, in space group P-3m1."]}, "run_times": {"this_property": ["r²SCAN relaxation in a fixed cell, 5 runs (18 atoms, 196 k-points): from 13 s (1 step) to 28 s (4 steps) on 16 vCPUs (AMD EPYC), summing to 1.8 min.", "r²SCAN single point with band energies, 3 runs (18 atoms, 48 k-points, bands at 35 k-points): 27 to 28 s each on 4 vCPUs (AMD EPYC), summing to 82 s.", "Together these used 35 vCPU-minutes."]}}